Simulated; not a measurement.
{"formula": "Mn2RhAu6", "space_group": "C2/m", "property": "Bader charges", "method": {"name": "r²SCAN, with Bader's analysis of the density", "program": "our DFT code", "known_error": "In our tests on over 100 crystals, our DFT code's and VASP's mean charges of an element differed by 0.01 e in the median, and by about 0.3 e at most, in perchlorates, where our DFT code's match a calculation with all the electrons."}, "notes": ["Sites are numbered by element in the order of the structure's list, and are given only where an element's atoms differ by 0.05 e or more.", "A Bader charge is not an oxidation state: in a salt it's usually smaller, and in an alloy it also counts how the atoms share the space.", "Our own script averages the atoms' charges, and gives any maximum of the density on a bond between two like atoms of a non-metal or metalloid to those atoms.", "Electrons between the atoms, as in an electride, count as an atom's unless the density has a maximum there.", "The values leave out spin–orbit coupling.", "The remaining notes are on the crystal's structure and ground state.", "r²SCAN can give a metal moments that are too large, or that the real one lacks, and can choose the wrong order."], "values": {"mean_charges_e": {"Mn": 1.04, "Rh": -0.22, "Au": -0.31}, "charges_of_unlike_sites_e": {"Au1": -0.39, "Au2": -0.29, "Au3": -0.25}, "mean_basin_volumes_Å3": {"Mn": 11.0, "Rh": 16.2, "Au": 18.5}}, "structure": {"cell": {"a": 12.483, "b": 3.905, "c": 6.446, "beta": 108.5}, "sites": [["Mn", "4i", 0.4467, 0, 0.6869], ["Rh", "2a", 0, 0, 0], ["Au", "4i", 0.1038, 0, 0.6631], ["Au", "4i", 0.216, 0, 0.3352], ["Au", "4i", 0.3367, 0, -0.0002]], "relaxed_in": "r²SCAN", "starting_structure": "a calculated one from the Alexandria database"}, "ground_state": {"method": "r²SCAN", "program": "our DFT code", "energy_above_hull_meV_per_atom": 12, "magnetic_order": "antiferromagnetic"}, "run_times": {"this_property": ["Our DFT code, r²SCAN single point with Bader charges (18 atoms, 320 k-points, spin-polarised): 80 s on 16 vCPUs (AMD EPYC)."]}}